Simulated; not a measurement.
{"formula": "K3Al2Bi3", "space_group": "Cmcm", "property": "Bader charges", "method": {"name": "r²SCAN+rVV10, with Bader's analysis of the density", "program": "our DFT code", "known_error": "In our tests on over 100 crystals, our DFT code's and VASP's mean charges of an element differed by 0.01 e in the median, and by about 0.3 e at most, in perchlorates, where our DFT code's match a calculation with all the electrons."}, "notes": ["A Bader charge is not an oxidation state: in a salt it's usually smaller, and in an alloy it also counts how the atoms share the space.", "Our own script averages the atoms' charges, and gives any maximum of the density on a bond between two like atoms of a non-metal or metalloid to those atoms.", "The values leave out spin–orbit coupling.", "The remaining notes are on the crystal's structure and ground state.", "The ground state's two gaps alone don't show whether spin–orbit coupling has inverted the bands.", "Without spin–orbit coupling, the gap in r²SCAN+rVV10 of a compound of Pb, Bi or Po can be far wider than the real one, as it is in PbTe and Bi₂Te₃.", "With spin–orbit coupling a gap in r²SCAN+rVV10 is usually too narrow, unless the bands are inverted, so it needn't be nearer the real one than the gap without."], "caution": "The crystal's structure or ground state is in some doubt; see the notes after the results.", "values": {"mean_charges_e": {"K": 0.76, "Al": 1.3, "Bi": -1.63}, "mean_basin_volumes_Å3": {"K": 24.7, "Al": 14.0, "Bi": 61.3}}, "structure": {"cell": {"a": 21.192, "b": 7.866, "c": 6.866}, "sites": [["K", "4c", 0, 0.1468, 0.25], ["K", "8g", 0.1774, 0.8221, 0.25], ["Al", "8e", 0.4177, 0, 0], ["Bi", "4c", 0, 0.6974, 0.25], ["Bi", "8g", 0.1532, 0.3071, 0.25]], "relaxed_in": "r²SCAN+rVV10", "starting_structure": "a guess, made by putting other elements into another crystal's structure, and relaxing or resizing it with learned potentials"}, "ground_state": {"method": "r²SCAN+rVV10", "program": "our DFT code", "energy_above_hull_meV_per_atom": 0, "magnetic_order": "none"}, "notes_on_the_results": {"notes": ["The remaining notes are on the crystal's structure and ground state.", "The crystal's relaxation began in space group P2_1/m with 16 atoms in the primitive cell, and ended within 0.03 Å of the higher symmetry of space group Cmcm.", "Learned potentials relaxed some other structures of this formula and put them higher, and DFT didn't calculate them, so one may still be lower."]}, "run_times": {"this_property": ["Our DFT code, r²SCAN+rVV10 single point with Bader charges (16 atoms, 72 k-points): 12 s on 16 vCPUs (AMD EPYC)."]}}